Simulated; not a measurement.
{"formula": "CaRhN", "space_group": "P4/mmm", "property": "optical response and colour of a metal", "method": {"name": "r²SCAN", "program": "dft", "known_error": "In our tests on 21 metals, its reflectance near 633 nm missed the measured one by 4 percentage points in the median, but by 19 to 28 in copper, TiN and AuAl₂, and in an earlier test by 38 in VN."}, "notes": ["The spectrum is that of independent particles, without local fields or spin–orbit coupling. The free electrons' damping isn't calculated, but taken as 0.1 eV. The transitions between bands are smeared by 0.1 eV, and their lifetimes, which would smooth peaks and dips, are left out.", "The lowest plasmon is taken as the first energy at which ε₁ rises through zero with an ε₂ under 2, or under 5 if that zero is sharp. The strongest peak of energy loss can lie far higher."], "caution": "Some of these results are doubtful; see the notes after them.", "structure": {"cell": {"a": 3.59, "c": 3.746}, "sites": [["Ca", "1a", 0, 0, 0], ["Rh", "1d", 0.5, 0.5, 0.5], ["N", "1c", 0.5, 0.5, 0]], "relaxed_in": "r²SCAN", "starting_structure": "a calculated one from the Alexandria database"}, "values": {"unscreened_plasma_energy_of_free_electrons_eV": 5.96, "least_unscreened_plasma_energy_over_polarisations_eV": 2.59, "polarisation_of_plasmon_and_onset": "along c", "lowest_plasmon_eV": 4.41, "interband_onset_eV": null, "width_of_clear_window_above_plasmon_eV": 0.0, "reflectance_percent": {"450 nm": 55, "550 nm": 64, "633 nm": 63, "650 nm": 62}, "permittivity_at_633_nm": {"ε1": -6.1, "ε2": 14}, "interband_ε2": {"0.5 eV": 19, "0.75 eV": 11, "1 eV": 9.9, "1.25 eV": 12, "1.5 eV": 12, "2 eV": 13, "3 eV": 4.2, "5 eV": 2.9}, "plasmonic_quality_−ε1/ε2_at_633_nm": 0.44, "colour_CIELAB": {"L*": 83, "a*": -2, "b*": 7, "C*": 8}, "sunlight_absorbed_by_an_opaque_piece_percent": 41, "daylight_through_a_10_nm_film_percent": 32, "width_of_hyperbolic_range_eV": 0.0, "absorption_of_a_small_sphere_in_water_um2_per_um3": {"400 to 700 nm": 22, "700 to 1350 nm": 4.6}, "mean_interband_ε2_from_800_to_2500_nm": 12}, "ground_state": {"method": "r²SCAN", "program": "dft", "energy_above_hull_meV_per_atom": 0, "magnetic_order": "none"}, "notes_on_the_results": {"notes": ["A reflectance is a flat surface's at normal incidence, and the colour is that of its mirror reflection in daylight. They and ε are means over polarisations. The film is free-standing, and the sunlight is AM1.5G. The sphere is far smaller than the wavelength, and a value for a range is a mean over photon energy.", "The crystal is so anisotropic that the film is calculated from the whole tensor of ε, and not from its mean. The film's value is the daylight that passes through flat grains which are much wider than the wavelength, averaged over all their orientations, for unpolarised light that falls face on. A single crystal 10 nm thick would pass 30 to 35%, depending on its orientation. A film whose grains are far smaller than its thickness would pass 34%, by Bruggeman's effective medium. We haven't tested either model of the grains against a measured film, and grains of a size between them can give a value outside both.", "The free electrons' plasma energy is 5.96 eV (2.6 across c and 9.6 along c). The plasmon is given for light polarised along c, where the crystal conducts best. With the transitions between bands, the lowest plasmon lies at 4.41 eV, where that polarisation's ε₁ rises through zero and ε₂, with the free electrons' part, is 1.6. By axis, the lowest plasmons are: none under 8 eV (a zero at 0.74 eV is too damped) across c and 4.41 eV along c.", "Up to 8 eV, the mean ε₂ of the transitions between bands has local peaks of 13 at 1.9 eV and 4.3 at 5.4 eV. For light polarised along c, the ε₂ of the transitions between bands is already over 1 at 0.3 eV, the lowest energy that is looked at, so no onset is given. It is over 1 at the plasmon, so no clear window, in which it would stay under 1, opens there.", "At 633 nm, by axis, ε is 3.3 + 18i across c and −25 + 6.3i along c. Depending on the polarisation, it reflects 49% across c and 91% along c, a contrast of 42 points.", "Between 0.5 and 5 eV, a small sphere of it in water absorbs with its most prominent peak at 3.78 eV, where its cross-section for each volume is 97 μm² per μm³ and ε is −3.1 + 1.9i for the polarisation that absorbs most. The sphere's plasmon needs ε₁ near −3.5 and a small ε₂.", "From 0.74 eV to 2.04 eV, ε₁ is negative for one polarisation and positive for another, and that is the widest of several such stretches. But to count as hyperbolic it has to be larger in size than ε₂ in both, and no such range is 0.05 eV wide. Within that stretch it comes nearest at 1.00 eV, where ε is 7.9 + 10i across c and −89 + 20i along c.", "Its free electrons move almost only along one direction. Such a metal often opens a gap by a Peierls distortion, which needs a larger cell or less symmetry than the relaxation allows."]}, "run_times": {"this_property": ["r²SCAN single point with independent-particle optics (3 atoms, 1,152 k-points, 26 empty bands, k·p interpolation between the k-points): 8.4 min on 4 vCPUs (AMD EPYC)."]}}